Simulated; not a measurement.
{"formula": "TlCrBr4", "space_group": "C2/c", "property": "band gap", "method": {"name": "HSE06, without phonons or spin–orbit coupling, but for the values that name the coupling", "program": "dft", "known_error": "In our tests on 44 magnetic insulators of 3d metals, HSE06 missed the measured gap, mostly an edge of absorption, by 0.7 eV on average, and was usually too wide."}, "notes": ["The least direct gap is taken within one spin.", "HSE06's band edges were sought on its k-mesh, at points where the ground state's bands lie at or near their edges, and where its own levels pointed to a narrower gap. So a place that symmetry doesn't fix is usually taken from those bands, and is only rough.", "That is with the moments along c, and is only an estimate, since a magnet's band edges may be other states in the two methods.", "Coordinates of k are in the reciprocal axes of the conventional cell.", "The remaining notes are on the crystal's structure and ground state.", "r²SCAN+U+rVV10 can choose the wrong magnetic order, or give one to a crystal that really has none."], "caution": "The crystal's structure or ground state is in some doubt; see the notes after the results.", "structure": {"cell": {"a": 9.536, "b": 13.665, "c": 6.334, "beta": 116.35}, "sites": [["Tl", "4e", 0, 0.1473, 0.25], ["Cr", "4e", 0, 0.5722, 0.25], ["Br", "8f", 0.1718, 0.4428, 0.186], ["Br", "8f", 0.1568, 0.2965, 0.6893]], "relaxed_in": "r²SCAN+U+rVV10 (U = 1 eV on Cr)", "starting_structure": "a calculated one from the Alexandria database"}, "values": {"band_gap_eV": 2.25, "gap_type": "indirect, but nearly direct", "valence_top_at": "near k = (0.51, 0.02, −0.44)", "conduction_bottom_at": "near k = (0.02, 0, −0.22)", "least_direct_gap_eV": 2.27, "least_direct_gap_at": "zone-boundary point k = (0.5, 0.5, −0.5)", "band_gap_with_spin_orbit_eV": 2.23, "sizes_of_the_largest_moments_within_atomic_spheres_μB": {"Cr": 2.9}}, "ground_state": {"method": "r²SCAN+U+rVV10", "program": "dft", "energy_above_hull_meV_per_atom": 65, "band_gap_eV": 1.5, "band_gap_with_spin_orbit_eV": 1.48, "magnetic_order": "ferromagnetic", "kind_of_order_is_decided_in_this_method": false}, "notes_on_the_results": {"notes": ["Both edges belong to the majority spin.", "The gap with spin–orbit coupling is HSE06's, less the 0.02 eV that the coupling takes from the gap in r²SCAN+U+rVV10 on this structure.", "The remaining notes are on the crystal's structure and ground state.", "The crystal's relaxation moved far from the starting structure.", "The magnetic order is undecided, since the lowest states are too close to rank with confidence.", "The gap depends on the order: in r²SCAN+U+rVV10 and on the same k-points, another state, with opposed spins and no net moment, has a gap that is 0.06 eV wider."]}, "run_times": {"this_property": ["HSE06 single point with band energies (12 atoms, 24 k-points, bands at 8 k-points, spin-polarised): 46 s on 16 vCPUs (Intel Xeon)."]}}